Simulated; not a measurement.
{"formula": "Co8PdS8", "space_group": "Fm-3m", "property": "vacancy", "of": {"defect": "Pd vacancy", "ends_as": "Co on Pd's site beside a vacancy of Co", "charge": 0}, "method": {"name": "r²SCAN supercell, relaxed in a fixed cell", "program": "dft", "known_error": "In 25 pure metals the vacancy's energy was 0.3 eV from the measured one on average and up to 1.1 eV off; no alloy or metallic compound was checked, and of magnetic compounds only two oxides, whose O vacancies were 0.3 and 0.9 eV too high."}, "notes": ["It is in an antiferromagnetic supercell of 68 atoms that repeats every 9.9 Å.", "In the compound the chemical potential of Pd is at most its element's, and wherever it is lower, the vacancy costs less by as much."], "caution": "The crystal's structure or ground state is in some doubt; see the notes after the results.", "structure": {"cell": {"a": 9.933}, "sites": [["Co", "32f", 0.3736, 0.3736, 0.3736], ["Pd", "4a", 0, 0, 0], ["S", "8c", 0.25, 0.25, 0.25], ["S", "24e", 0.2493, 0, 0]], "relaxed_in": "r²SCAN", "starting_structure": "a calculated one from the Open Quantum Materials Database"}, "values": {"formation_energy_with_its_atom_put_in_its_element_eV": 0.88, "the_same_with_no_atom_moved_eV": 1.52, "element_as": "fcc Pd (space group Fm-3m, ferromagnetic in r²SCAN, unlike the real metal; the moments lower that metal by about 10 meV per Pd atom)", "change_of_net_moment_muB": 0.1}, "ground_state": {"method": "r²SCAN", "program": "dft", "energy_above_hull_meV_per_atom": 53, "magnetic_order": "antiferromagnetic", "kind_of_order_is_decided_in_this_method": false}, "notes_on_the_results": {"notes": ["Relaxing moves the nearest atoms: 6 S by 0.10 Å inwards on average. One Co atom moves into the empty site and leaves its own, so the defect is an antisite beside a vacancy of Co. The distances that shorten by 0.4 Å or more, to under 3.6 Å, are 2 Co–S from 5.41 to 2.36 Å, 1 Co–S from 6.43 to 2.39 Å and 2 Co–S from 4.10 to 2.41 Å.", "A learned potential (PET-OMat) gave DFT its first guess, and found no other low minimum by pushing the atoms around this vacancy. The potential also relaxed nearby atoms of other elements into the empty site. Only its lowest result was a further starting structure for DFT, with one Co moved in from 4.1 Å away. That led to the lowest form. No run began with a new bond between the anions around the site that the Co left, which might lower the form with the moved Co. A form with the site still empty could persist behind a barrier, which wasn't calculated. Such a search can miss a still lower form. Also relaxed: the same site from its first guess, 0.64 eV higher (its largest move is Co's 0.01 Å).", "The remaining notes are on the crystal's structure and ground state.", "The magnetic order is undecided, since the lowest states are too close to rank with confidence. DFT often gives a metal weak moments that the real one lacks, so this one's may not be real."]}, "run_times": {"this_property": ["The learned potential PET-OMat, relaxations of a supercell with a vacancy (67 atoms, 1 defect position): 27 s on 16 vCPUs (Intel Xeon).", "r²SCAN relaxation in a fixed cell (67 atoms, 3×3×3 k-mesh, spin-polarised, 3 steps): 82 s on 16 vCPUs (Intel Xeon).", "r²SCAN single point, 3 runs (spin-polarised): from 37 s (67 atoms, 3×3×3 k-mesh) to 3.3 min (67 atoms, 128 k-points) on 16 vCPUs, summing to 4.7 min.", "r²SCAN single point (17 atoms, 108 k-points, spin-polarised): 29 s on 4 vCPUs (AMD EPYC).", "r²SCAN relaxation in a fixed cell, 2 runs (3×3×3 k-mesh, spin-polarised, 5 steps): 6.5 min (68 atoms) and 19 min (67 atoms) on 16 vCPUs (Intel Xeon).", "r²SCAN single point, 3 runs (67 atoms, 3×3×3 k-mesh, spin-polarised): 4.0 to 12 min each on 16 vCPUs (Intel Xeon), summing to 25 min.", "r²SCAN single point (67 atoms, 128 k-points, spin-polarised): 21 min on 32 vCPUs (Intel Xeon).", "Together these used 27 vCPU-hours.", "Its runs, timed or not, include those on the perfect crystal, but not any shared ones behind its element's energy.", "Besides those, the learned potential PET-OMat, relaxations with an atom of another element moved into the empty site: 6 min on 16 vCPUs (AMD EPYC), for 64 vacancies at once."]}}